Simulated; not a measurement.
{"formula": "SrRu2SiP", "space_group": "I4mm", "property": "surface energy and work function", "of": {"face": "(0 0 1)", "terminations": ["P, with 2 Ru at 1.05 Å beneath it as cut", "Sr, with Si at 1.56 Å beneath it as cut"]}, "method": {"name": "r²SCAN on a slab", "program": "dft", "known_error": "In our r²SCAN tests, work functions were 0.2 eV too low on average and up to 0.7 (37 faces of 16 crystals), and five elements' mean surface energies within 21% of measurement; compounds' are untested."}, "notes": ["The surface stress is rough: in our test on one face of a metal, it went from 0.8 to 1.9 N/m with the mesh and the thickness.", "The cut breaks 23.3 Sr–P (3.30 Å) bonds per nm², for the two new faces together.", "The slab's two sides differ, so its energy and stress are their means, and any pair of numbers is in the order of the terminations.", "The slab is bare and stoichiometric. A learned potential (PET-OMat) chose its cut and starting positions, from which r²SCAN relaxed it, with its middle held. A reconstruction may have been missed, and no other thickness was tried."], "caution": "Some of these results are doubtful; see the notes after them.", "values": {"mean_surface_energy_J_per_m2": 1.03, "work_function_eV": [5.35, 2.55], "mean_tensile_surface_stress_averaged_over_directions_N_per_m": 0.1, "outer_atoms_move_out_from_slab_middle_A": [{"P": -0.17}, {"Sr": -0.1}]}, "structure": {"cell": {"a": 4.141, "c": 10.506}, "sites": [["Sr", "2a", 0, 0, 0], ["Ru", "4b", 0, 0.5, 0.2454], ["Si", "2a", 0, 0, 0.3518], ["P", "2a", 0, 0, 0.6455]], "relaxed_in": "r²SCAN", "starting_structure": "a guess, made by putting other elements into another crystal's structure, and relaxing or resizing it with learned potentials", "slab": {"atoms": 15, "thickness_A": 15.8, "surface_cell": {"a": 4.14, "b": 4.14, "gamma": 90.0}}}, "ground_state": {"method": "r²SCAN", "program": "dft", "energy_above_hull_meV_per_atom": 5, "magnetic_order": "none"}, "notes_on_the_results": {"notes": ["Those differ slightly, which adds to the error of any difference between the runs, and can by itself fail a check.", "Another cut of this face gives 0.97 J/m², as the mean of its two sides."]}, "run_times": {"this_property": ["The learned potential PET-OMat, first guess at the structure, which DFT may not use (5 atoms): 11 s on 4 vCPUs (AMD EPYC).", "The learned potential PET-OMat, screening and relaxations of candidate slabs, 3 runs (at most 112 atoms): from 43 s (1 face) to 3.2 min (12 faces) on 16 vCPUs, summing to 4.9 min.", "r²SCAN relaxation in a fixed cell, 4 runs (cell with vacuum): from 14 s (15 atoms, 81 k-points, 5 steps) to 56 s (40 atoms, 30 k-points, 5 steps) on 16 vCPUs (AMD EPYC), summing to 2.5 min.", "r²SCAN single point, 4 runs: from 86 s (5 atoms, 2,548 k-points) to 2.4 min (5 atoms, 2,450 k-points) on 4 vCPUs (Intel Xeon), summing to 7.2 min.", "r²SCAN single point, 5 runs: from 30 s (20 atoms, 196 k-points, cell with vacuum) to 2.5 min (40 atoms, 63 k-points, cell with vacuum) on 16 vCPUs, summing to 6.7 min.", "r²SCAN relaxation in a fixed cell (30 atoms, 49 k-points, cell with vacuum, 4 steps): 5.2 min on 16 vCPUs (Intel Xeon).", "r²SCAN single point (30 atoms, 100 k-points, cell with vacuum): 2.8 min on 16 vCPUs (Intel Xeon).", "Together these used 6.4 vCPU-hours.", "These runs were for 5 cuts of its faces together."]}}